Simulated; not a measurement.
{"formula": "MgAuZn", "space_group": "I4mm", "property": "orbital make-up of the electronic states", "method": {"name": "r²SCAN, with Löwdin's projections of the states", "program": "our DFT code", "known_error": "In our tests on 61 crystals, our DFT code and VASP agreed within 0.05 eV on a centre and 1 point on a share nine times in ten, but another choice of orbitals often changes a share by 10 to 60% of itself, and typically moves a centre by 0.1 eV, or by 0.3 for an early metal's d and 0.7 for a metal's p."}, "notes": ["Our DFT code projects the states on free atoms' orbitals, made orthogonal by Löwdin's method, and our own script averages over energy, so counts and shares are approximate.", "A shell's centre is the mean energy of the middle 80% of its filled states, over all its element's atoms, and its marks are the means around their 10% and 90% points. Its count includes its share of the bonds, so a formally empty shell has one too.", "In our tests against measurement (in arXiv:1505.05245 and arXiv:2007.11150), r²SCAN put the d states of Zn and Cd 1.6 to 3.2 eV too high.", "Energies are from the Fermi level, and states are counted down to −12 eV, or −17 for Zn 3d. A shell may have gaps between its marks, so its centre is a mean and needn't be a level. Weight in a distant band can pull a mark far out, and the centre too.", "Densities of states are of both spins, and are converged to about 5%, except beside narrow peaks and in dips. Those at the Fermi level are averaged over about 0.1 eV, so beside a steep edge they take in its tail.", "These states are calculated without spin–orbit coupling, which would split Au 5d."], "caution": "Some of these results are doubtful; see the notes after them.", "structure": {"cell": {"a": 3.397, "c": 8.595}, "sites": [["Mg", "2a", 0, 0, 0], ["Au", "2a", 0, 0, 0.3334], ["Zn", "2a", 0, 0, 0.6725]], "relaxed_in": "r²SCAN", "starting_structure": "a calculated one from the Alexandria database"}, "values": {"filled_shells": {"Au 5d": {"electrons_per_atom": 9.8, "centre_eV": -5.11, "lower_mark_eV": -6.4, "upper_mark_eV": -4.0}, "Zn 3d": {"electrons_per_atom": 10.0, "centre_eV": -7.71, "lower_mark_eV": -7.9, "upper_mark_eV": -7.1}}, "states_at_the_fermi_level_per_eV_per_atom": 0.26, "mean_states_per_eV_per_atom_in_ranges_from_the_fermi_level": {"−1.5 to 0 eV": 0.3, "−0.3 to 0 eV": 0.28, "0 to 0.3 eV": 0.25, "0 to 1.5 eV": 0.19}, "shares_at_the_fermi_level_percent": {"Au 5d": 5, "the rest": 95}, "states_at_the_fermi_level_per_eV_per_atom_of_its_element": {"Au 5d": 0.037, "Zn 3d": 0.003}}, "ground_state": {"method": "r²SCAN", "program": "our DFT code", "energy_above_hull_meV_per_atom": 50, "magnetic_order": "none"}, "notes_on_the_results": {"notes": ["Within 1.5 eV of the Fermi level the density of states, per eV and atom and averaged over about 0.1 eV, is highest (0.32) at −1.30 eV. Within 1.5 eV of the Fermi level it is lowest (0.15) at +0.70 eV.", "The rest of the states lies in shells that aren't named, such as most elements' outer s, or in no orbital, as between the atoms. At the Fermi level it is so large that the named shells are a poor description. Most metals' empty p shells aren't projected on, so their neighbours' counts and shares take in part of that weight.", "The remaining notes are on the crystal's structure and ground state.", "The crystal lies 50 meV per atom above another structure of this formula, one from Alexandria in space group Cmcm."]}, "run_times": {"this_property": ["Our DFT code, r²SCAN single point with density of states (3 atoms, 11×11×11 k-mesh, 21×21×21 k-mesh for the density of states): 80 s on 4 vCPUs (Intel Xeon)."]}}